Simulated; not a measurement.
{"material": "amorphous SiO₂/largely crystalline HfO₂ with an oxide layer of 75% Y and 25% Tl", "family": "dipole layers between amorphous silica and largely crystalline hafnia", "design": {"dopant": "Tl", "codopant": "Y", "share": 75}, "added_cations_1e14_per_cm2": {"Tl": 1.81, "Y": 5.44}, "method": "Learned potentials made this structure. NEP89 quenched the two films, and PET-MAD relaxed them, and then, with every mass set to 25 u, melted the middle of the stack at 5000 K, held it at 3200 K for 4.5 ps, cooled it to 1400 K in 9 ps and then to 100 K, and relaxed it. r²SCAN at 500 eV (PAW, Γ point, dipole correction) then relaxed it for up to 12 steps, towards 0.12 eV/Å. Atoms tagged 0 stayed where the potentials put them, and those tagged 2 moved as one body. The undoped stacks' and crystalline oxides' values were calculated beforehand in the DFT code, with the same PAW files. A threshold shift is the vacuum step of a blank, which is the same stack with a layer of HfO₂, less this stack's.", "check_against_measurements": "This method missed its check: for six elements, differences between mean shifts were 0.32 V off, where 0.25 was allowed and predicting no change gives 0.44. That supports a large change's direction, and not its size. The other quantities are unchecked. No measured shift was compared for Tl. Measured with Y alone, in other stacks: −0.14 V for 0.1 nm of its oxide, and −0.22 V for 0.7 nm (Zheng et al., IEEE Transactions on Electron Devices, 2022).", "limits": "There is no silicon channel, gate metal or fixed charge, and the layer was put at the interface by hand. The potentials have no explicit long-range electrostatics. PET-MAD's energies favour large dipoles more than r²SCAN's do, so it probably exaggerates differences between layers. The slab's free faces can set its gap. The melt's height is fixed by an assumed volume for each oxide, which the added thickness mostly repeats.", "note": "This is one small glass. Its step scatters from glass to glass by 0.6 to 1.2 V, depending on the layer, so only the mean of many is a prediction. A state's shares are as the DFT code divides it among the atoms, and another division would give other shares.", "zero_of_the_shifts": "The blank only adds HfO₂ to HfO₂, which should shift nothing, yet its vacuum step lies 0.26 ± 0.05 V from that of the stack with no layer, for an unknown cause. So the zero of these shifts is unsure by about that much, and those from the blank were mostly more negative than the measured ones.", "threshold_shift_of_all_cells_V": {"mean": -0.614, "standard_error": 0.071, "cells": 126, "mean_from_the_stack_with_no_layer": -0.345}, "r2SCAN": {"vacuum_step_hafnia_less_silica_eV": 0.531, "slab_gap_eV": 3.257, "highest_filled_state_shares": {"O": 0.86, "Si": 0.01, "Hf": 0.03, "Y": 0.02, "Tl": 0.08}, "lowest_empty_state_shares": {"O": 0.38, "Si": 0.03, "Hf": 0.0, "Y": 0.0, "Tl": 0.59}, "threshold_shift_V": -1.499, "largest_force_left_eV_per_angstrom": 0.082, "dopants": {"Tl": {"effective_coordination_number": 4.06, "oxygen_bond_angstrom": 2.774, "share_of_its_oxygens_on_Si": 0.7, "share_of_its_oxygens_on_Hf": 0.3}, "Y": {"effective_coordination_number": 5.06, "oxygen_bond_angstrom": 2.242, "share_of_its_oxygens_on_Si": 0.42, "share_of_its_oxygens_on_Hf": 0.67}}, "Si_O_Si_bridges": 43, "oxygens_on_one_Si": 10, "O_O_bonds": 0}, "structure_from_the_learned_potentials": {"cell_angstrom": [10.5, 10.5, 29.0], "elements": "O O O Si O O Si O O Si Si Si O O Si Si O Si O Si O Si Si Si O O Si O Si O O O Si Si O O Si O O Si O O Si O O O O O O O O O O Si O Si Si O O Si O O O O O O O O Si O O O O Hf Hf O O O O O O O O Hf Hf O O Hf O O O Hf O O O O Hf Hf O O O O Hf O Hf O O O Hf O Hf Hf O O O O O Hf Hf Hf O O O Hf Hf O O Hf O Hf O O O Hf O Hf O O O O Hf O Hf O O Y O O O Tl Y Y O Tl Y O O O Y Y O O", "tags": "011011110011110001000010000011011101011110111101000011001110011110001010212112212221211212111111112222111222212212111221122122111222221121122211111111111111111111", "positions_angstrom": [[9.99, 1.163, 5.345], [6.784, 1.442, 10.605], [0.008, 2.417, 13.79], [6.334, 0.602, 7.135], [10.301, 8.528, 9.306], [7.925, 3.393, 15.119], [7.344, 2.267, 14.127], [0.61, 10.056, 11.376], [8.33, 4.993, 7.837], [7.31, 4.896, 9.101], [10.479, 2.047, 9.333], [5.56, 7.416, 9.78], [8.408, 9.673, 10.758], [10.356, 3.289, 10.315], [10.016, 8.405, 7.725], [2.273, 7.023, 6.955], [2.165, 5.665, 6.057], [9.086, 6.736, 12.727], [5.89, 4.426, 8.421], [10.462, 2.546, 6.134], [2.137, 4.033, 8.126], [7.879, 7.685, 5.911], [4.371, 4.927, 11.333], [8.198, 4.75, 6.22], [9.816, 9.944, 7.225], [5.176, 10.099, 6.583], [4.969, 8.501, 6.805], [7.59, 0.715, 6.116], [6.883, 2.944, 11.228], [10.001, 7.779, 11.829], [8.616, 7.689, 7.349], [5.468, 3.711, 11.276], [0.145, 4.619, 11.21], [9.944, 9.019, 10.835], [2.608, 6.528, 8.48], [7.773, 3.858, 10.197], [9.007, 10.452, 5.9], [3.141, 4.407, 10.391], [4.646, 6.301, 10.501], [7.796, 0.418, 9.88], [2.098, 1.641, 12.337], [3.49, 7.952, 6.36], [4.473, 9.521, 11.86], [7.616, 7.32, 12.9], [9.165, 1.172, 9.513], [1.188, 4.209, 12.391], [8.546, 9.016, 5.148], [9.352, 5.337, 11.84], [6.987, 0.029, 8.5], [0.841, 7.789, 7.004], [8.214, 6.169, 5.378], [1.482, 3.083, 5.773], [3.35, 10.365, 10.869], [1.464, 2.853, 13.281], [6.249, 7.796, 6.067], [5.566, 3.624, 7.022], [2.224, 5.171, 9.312], [3.509, 8.938, 13.019], [1.402, 1.294, 9.723], [2.477, 4.132, 6.541], [10.492, 2.224, 7.717], [7.656, 2.838, 12.61], [6.935, 6.496, 9.519], [5.435, 8.66, 10.828], [5.533, 10.353, 12.77], [5.664, 2.043, 7.335], [4.088, 3.887, 6.394], [4.992, 8.235, 8.394], [1.891, 0.546, 11.143], [6.736, 4.058, 5.974], [0.866, 5.573, 10.094], [9.41, 3.754, 5.791], [3.392, 0.295, 21.838], [8.166, 0.203, 19.603], [1.98, 5.552, 22.323], [2.243, 0.467, 18.048], [7.558, 8.913, 20.189], [8.601, 2.053, 23.803], [8.603, 9.049, 23.804], [2.38, 2.137, 20.222], [0.865, 0.302, 22.038], [6.116, 3.803, 22.038], [0.543, 9.053, 23.85], [5.78, 5.458, 18.014], [9.896, 0.301, 23.43], [2.062, 5.614, 20.158], [4.546, 5.722, 19.685], [1.981, 9.052, 22.324], [2.071, 7.485, 18.147], [8.602, 5.553, 23.805], [9.99, 7.835, 18.567], [0.855, 9.334, 18.398], [9.991, 0.16, 19.008], [4.968, 1.512, 19.453], [5.454, 9.476, 15.674], [6.933, 0.223, 17.951], [3.624, 7.508, 19.458], [2.123, 2.023, 16.705], [8.644, 7.296, 21.846], [3.351, 9.049, 23.796], [8.644, 0.297, 21.847], [0.542, 2.053, 23.851], [6.129, 8.752, 17.419], [9.863, 5.472, 19.523], [3.21, 3.974, 19.68], [6.117, 0.304, 22.038], [3.391, 3.799, 21.84], [0.863, 3.802, 22.035], [4.644, 7.302, 23.425], [4.741, 7.301, 17.689], [7.232, 9.053, 22.331], [1.979, 2.053, 22.323], [7.205, 7.037, 18.181], [5.79, 2.052, 23.851], [7.331, 5.476, 20.227], [7.555, 1.972, 20.199], [4.286, 1.927, 16.413], [4.644, 0.301, 23.424], [9.896, 3.801, 23.429], [0.899, 5.834, 18.342], [7.753, 8.325, 16.094], [0.866, 7.301, 22.037], [6.117, 7.303, 22.04], [5.79, 2.137, 17.827], [4.644, 3.801, 23.424], [5.791, 5.551, 23.852], [8.035, 0.824, 14.399], [8.495, 7.091, 19.703], [9.497, 9.045, 14.272], [7.231, 2.053, 22.33], [3.349, 2.05, 23.794], [3.351, 5.553, 23.795], [0.544, 5.551, 23.85], [9.896, 7.301, 23.429], [4.668, 9.267, 19.197], [9.618, 7.755, 15.81], [3.393, 7.297, 21.838], [4.592, 3.721, 18.286], [2.15, 9.135, 20.143], [8.641, 3.8, 21.847], [7.232, 5.552, 22.332], [5.791, 9.054, 23.851], [3.434, 0.362, 19.749], [7.112, 3.699, 17.949], [0.171, 2.307, 16.452], [10.297, 0.478, 14.981], [2.074, 0.69, 15.227], [5.326, 5.203, 16.136], [9.727, 6.33, 14.193], [2.472, 0.372, 7.586], [9.878, 4.098, 15.268], [7.252, 9.207, 14.029], [5.712, 2.185, 14.24], [2.632, 7.046, 14.101], [8.528, 3.803, 19.603], [10.361, 5.86, 16.612], [2.391, 3.292, 14.565], [1.906, 4.044, 18.008], [4.224, 0.351, 14.605], [4.546, 3.98, 14.696], [4.097, 5.177, 12.881], [0.336, 9.251, 16.462]]}, "structure_after_r2SCAN": {"cell_angstrom": [10.5, 10.5, 29.0], "elements": "O O O Si O O Si O O Si Si Si O O Si Si O Si O Si O Si Si Si O O Si O Si O O O Si Si O O Si O O Si O O Si O O O O O O O O O O Si O Si Si O O Si O O O O O O O O Si O O O O Hf Hf O O O O O O O O Hf Hf O O Hf O O O Hf O O O O Hf Hf O O O O Hf O Hf O O O Hf O Hf Hf O O O O O Hf Hf Hf O O O Hf Hf O O Hf O Hf O O O Hf O Hf O O O O Hf O Hf O O Y O O O Tl Y Y O Tl Y O O O Y Y O O", "tags": "011011110011110001000010000011011101011110111101000011001110011110001010212112212221211212111111112222111222212212111221122122111222221121122211111111111111111111", "positions_angstrom": [[9.99, 1.163, 5.345], [6.687, 1.396, 10.613], [-0.272, 2.286, 13.453], [6.334, 0.602, 7.135], [10.277, 8.544, 9.308], [7.572, 3.19, 15.134], [6.973, 2.16, 14.057], [0.461, 10.032, 11.446], [8.33, 4.993, 7.837], [7.31, 4.896, 9.101], [10.384, 2.052, 9.31], [5.513, 7.365, 9.786], [8.325, 9.657, 10.744], [10.278, 3.342, 10.207], [10.016, 8.405, 7.725], [2.273, 7.023, 6.955], [2.165, 5.665, 6.057], [8.803, 6.696, 12.546], [5.89, 4.426, 8.421], [10.462, 2.546, 6.134], [2.137, 4.033, 8.126], [7.879, 7.685, 5.911], [4.267, 4.867, 11.336], [8.198, 4.75, 6.22], [9.816, 9.944, 7.225], [5.176, 10.099, 6.583], [4.969, 8.501, 6.805], [7.59, 0.715, 6.116], [6.737, 2.92, 11.181], [9.841, 7.707, 11.756], [8.616, 7.689, 7.349], [5.307, 3.628, 11.121], [0.029, 4.654, 11.122], [9.842, 8.982, 10.826], [2.608, 6.528, 8.48], [7.685, 3.79, 10.166], [9.007, 10.452, 5.9], [3.0, 4.419, 10.416], [4.623, 6.228, 10.502], [7.733, 0.415, 9.895], [2.029, 1.626, 12.281], [3.49, 7.952, 6.36], [4.248, 9.472, 11.74], [7.31, 7.242, 12.558], [9.07, 1.199, 9.512], [1.005, 4.2, 12.34], [8.546, 9.016, 5.148], [9.172, 5.318, 11.657], [6.987, 0.029, 8.5], [0.841, 7.789, 7.004], [8.214, 6.169, 5.378], [1.482, 3.083, 5.773], [3.17, 10.331, 10.707], [1.221, 2.789, 13.165], [6.249, 7.796, 6.067], [5.566, 3.624, 7.022], [2.154, 5.188, 9.302], [3.231, 8.887, 12.832], [1.246, 1.257, 9.752], [2.477, 4.132, 6.541], [10.492, 2.224, 7.717], [7.394, 2.88, 12.623], [6.914, 6.491, 9.505], [5.293, 8.622, 10.796], [5.253, 10.366, 12.632], [5.664, 2.043, 7.335], [4.088, 3.887, 6.394], [4.992, 8.235, 8.394], [1.738, 0.5, 11.138], [6.736, 4.058, 5.974], [0.773, 5.617, 10.026], [9.41, 3.754, 5.791], [2.75, 0.15, 21.46], [7.599, 0.069, 19.296], [1.338, 5.407, 21.945], [1.664, 0.292, 17.723], [6.965, 8.771, 19.79], [7.959, 1.908, 23.425], [7.961, 8.904, 23.426], [1.642, 1.997, 19.86], [0.223, 0.157, 21.66], [5.474, 3.658, 21.66], [-0.099, 8.908, 23.472], [5.285, 5.386, 17.716], [9.255, 0.156, 23.052], [1.515, 5.372, 19.817], [3.976, 5.526, 19.342], [1.339, 8.907, 21.945], [1.532, 7.312, 17.872], [7.96, 5.408, 23.427], [9.394, 7.696, 18.076], [0.31, 9.195, 18.066], [9.393, -0.015, 18.648], [4.118, 1.825, 19.267], [4.906, 9.183, 15.37], [6.271, 0.133, 17.7], [3.072, 7.38, 19.188], [1.642, 1.901, 16.415], [8.002, 7.151, 21.468], [2.709, 8.904, 23.418], [8.003, 0.152, 21.469], [-0.1, 1.908, 23.473], [5.642, 8.653, 17.137], [9.316, 5.367, 19.227], [2.739, 3.739, 19.266], [5.475, 0.159, 21.66], [2.749, 3.654, 21.462], [0.221, 3.657, 21.657], [4.002, 7.157, 23.047], [4.212, 7.243, 17.478], [6.59, 8.908, 21.953], [1.337, 1.908, 21.944], [6.702, 6.924, 17.814], [5.148, 1.907, 23.473], [6.759, 5.358, 19.828], [6.875, 1.85, 19.775], [3.862, 1.55, 16.276], [4.002, 0.156, 23.045], [9.255, 3.656, 23.051], [0.395, 5.641, 18.066], [7.322, 8.352, 15.89], [0.224, 7.156, 21.659], [5.476, 7.158, 21.662], [5.248, 2.035, 17.689], [4.002, 3.656, 23.046], [5.149, 5.406, 23.474], [7.654, 0.695, 14.176], [7.956, 6.958, 19.337], [9.047, 8.873, 14.041], [6.589, 1.908, 21.952], [2.707, 1.905, 23.415], [2.709, 5.408, 23.417], [-0.098, 5.406, 23.472], [9.254, 7.156, 23.051], [4.074, 9.221, 18.973], [9.157, 7.621, 15.652], [2.751, 7.152, 21.46], [3.951, 3.725, 17.545], [1.539, 9.019, 19.8], [8.0, 3.655, 21.469], [6.59, 5.408, 21.954], [5.149, 8.909, 23.473], [2.812, 0.274, 19.414], [6.508, 3.609, 17.702], [-0.284, 2.097, 16.115], [9.931, 0.308, 14.641], [1.666, 0.579, 14.911], [5.125, 5.467, 15.756], [9.277, 6.216, 14.034], [2.922, 0.682, 7.998], [9.478, 3.977, 14.942], [6.868, 9.076, 13.785], [5.346, 2.139, 14.151], [3.023, 7.206, 14.681], [8.001, 3.67, 19.269], [9.849, 5.64, 16.358], [2.019, 3.211, 14.54], [1.351, 3.846, 17.676], [3.833, 0.295, 14.395], [4.215, 3.926, 14.759], [3.997, 5.027, 12.886], [-0.02, 9.087, 16.113]]}, "run_times": ["melt and quench of 2 cells with the learned potential PET-MAD, 64 runs (162 atoms): 1,993 to 5,493 s each on 4 vCPUs (AMD EPYC, Intel Xeon).", "r²SCAN relaxation, 126 runs (162 atoms): 98 to 1,571 s each on 16 vCPUs (AMD EPYC, Intel Xeon).", "HSE06 single point, 3 runs (162 atoms): 834 to 1,563 s each on 16 vCPUs (Intel Xeon)."]}